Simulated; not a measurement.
{"formula": "Mg8Sn2Bi", "space_group": "C2/m", "property": "optical response and colour of a metal", "method": {"name": "r²SCAN", "program": "dft", "known_error": "In our tests on 21 metals, its reflectance near 633 nm missed the measured one by 4 percentage points in the median, but by 19 to 28 in copper, TiN and AuAl₂, and in an earlier test by 38 in VN."}, "notes": ["The spectrum is that of independent particles, without local fields or spin–orbit coupling. The free electrons' damping isn't calculated, but taken as 0.1 eV. The transitions between bands are smeared by 0.1 eV, and their lifetimes, which would smooth peaks and dips, are left out.", "A reflectance is a flat surface's at normal incidence, and the colour is that of its mirror reflection in daylight. They and ε are means over polarisations. The film is free-standing and has that mean ε, and the sunlight is AM1.5G. The sphere is far smaller than the wavelength, and a value for a range is a mean over photon energy.", "The lowest plasmon is taken as the first energy at which ε₁ rises through zero with an ε₂ under 2, or under 5 if that zero is sharp. The strongest peak of energy loss can lie far higher. Over 8 eV ε₁ often grazes zero, so the plasmon can be many eV wide, and another zero could have counted. Its energy hasn't been tested against measurement."], "structure": {"cell": {"a": 16.564, "b": 4.518, "c": 7.32, "beta": 107.64}, "sites": [["Mg", "4i", 0.093, 0, 0.4744], ["Mg", "4i", 0.1763, 0, 0.9245], ["Mg", "4i", 0.3387, 0, 0.7579], ["Mg", "4i", 0.4662, 0, 0.2705], ["Sn", "4i", 0.2939, 0, 0.3158], ["Bi", "2a", 0, 0, 0]], "relaxed_in": "r²SCAN", "starting_structure": "a calculated one from the Alexandria database"}, "values": {"unscreened_plasma_energy_of_free_electrons_eV": 4.64, "least_unscreened_plasma_energy_over_polarisations_eV": 4.11, "polarisation_of_plasmon_and_onset": "in the direction in which the crystal conducts best", "lowest_plasmon_eV": 12.33, "interband_onset_eV": null, "reflectance_percent": {"450 nm": 71, "550 nm": 70, "633 nm": 71, "650 nm": 70}, "permittivity_at_633_nm": {"ε1": -15, "ε2": 31}, "interband_ε2": {"0.5 eV": 87, "0.75 eV": 64, "1 eV": 48, "1.25 eV": 42, "1.5 eV": 39, "2 eV": 30, "3 eV": 13, "5 eV": 2.4}, "plasmonic_quality_−ε1/ε2_at_633_nm": 0.48, "colour_CIELAB": {"L*": 87, "a*": 1, "b*": -1, "C*": 1}, "sunlight_absorbed_by_an_opaque_piece_percent": 29, "daylight_through_a_10_nm_film_percent": 15, "width_of_hyperbolic_range_eV": 0.0, "absorption_of_a_small_sphere_in_water_um2_per_um3": {"400 to 700 nm": 9.6, "700 to 1350 nm": 3.4}, "mean_interband_ε2_from_800_to_2500_nm": 54}, "ground_state": {"method": "r²SCAN", "program": "dft", "energy_above_hull_meV_per_atom": 118, "magnetic_order": "none"}, "notes_on_the_results": {"notes": ["The free electrons' plasma energy is 4.64 eV (5.0 along b, 4.7 nearly perpendicular to the ab plane and 4.1 at 9° from a). The plasmon is given for light polarised in the direction in which the crystal conducts best. That polarisation's ε₁ first rises through zero at 1.37 eV, but with an ε₂ of 28 that is too damped to count as a plasmon. The lowest zero that is sharp, or has little loss, is the plasmon at 12.33 eV.", "For light polarised in the direction in which the crystal conducts best, the ε₂ of the transitions between bands is already over 1 at 0.3 eV, the lowest energy that is looked at, so no onset is given. A clear window, in which it stays under 1 just above the plasmon, is looked for only where the plasmon lies under 5 eV.", "At 633 nm, by axis, ε is −24 + 24i at 30° from c, −16 + 39i at 12° from a and −4.8 + 31i along b. Depending on the polarisation, the reflectance runs from 63 to 77%, a contrast of 14 points.", "The absorption of a small sphere of it in water has no strong, clear peak between 0.5 and 5 eV, but rises to 109 μm² per μm³ by 5 eV. The sphere's plasmon needs ε₁ near −3.5 and a small ε₂.", "From 1.38 eV to 1.79 eV, ε₁ is negative for one polarisation and positive for another, and that is the widest of several such stretches. But to count as hyperbolic it has to be larger in size than ε₂ in both, and no such range is 0.05 eV wide. Within that stretch it comes nearest at 1.52 eV, where ε is −29 + 41i at 36° from c and 1.6 + 30i along b."]}, "run_times": {"this_property": ["r²SCAN single point with independent-particle optics (11 atoms, 240 k-points, 60-point k-mesh for the optics, 137 bands, k·p interpolation between the k-points): 28 s on 16 vCPUs (AMD EPYC)."]}}